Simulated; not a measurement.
{"formula": "Hf3TaMn3Fe5", "space_group": "P3m1", "property": "Bader charges", "method": {"name": "r²SCAN, with Bader's analysis of the density", "program": "our DFT code", "known_error": "In our tests on over 100 crystals, our DFT code's and VASP's mean charges of an element differed by 0.01 e in the median, and by about 0.3 e at most, in perchlorates, where our DFT code's match a calculation with all the electrons."}, "notes": ["Sites are numbered by element in the order of the structure's list, and are given only where an element's atoms differ by 0.05 e or more.", "A Bader charge is not an oxidation state: in a salt it's usually smaller, and in an alloy it also counts how the atoms share the space.", "Our own script averages the atoms' charges, and gives any maximum of the density on a bond between two like atoms of a non-metal or metalloid to those atoms.", "Electrons between the atoms, as in an electride, count as an atom's unless the density has a maximum there.", "The values leave out spin–orbit coupling.", "The remaining notes are on the crystal's structure and ground state.", "r²SCAN puts the magnetic metals Cr, Fe and Co too low in energy beside many of their compounds, so one that has been made can seem unstable, most of all where that element is among its competing phases.", "The magnetic orders were compared without spin–orbit coupling, which is strong on Ta, and can change which is lowest.", "r²SCAN can give a metal moments that are too large, or that the real one lacks, and can choose the wrong order."], "values": {"mean_charges_e": {"Hf": 1.31, "Ta": 0.6, "Mn": -0.48, "Fe": -0.62}, "charges_of_unlike_sites_e": {"Hf1": 1.35, "Hf2": 1.27, "Hf3": 1.3, "Fe1": -0.74, "Fe2": -0.59, "Fe3": -0.59}, "mean_basin_volumes_Å3": {"Hf": 14.3, "Ta": 16.9, "Mn": 13.9, "Fe": 14.3}}, "structure": {"cell": {"a": 4.986, "c": 8.03}, "sites": [["Hf", "1a", 0, 0, 0], ["Hf", "1a", 0, 0, 0.3796], ["Hf", "1b", "1/3", "2/3", 0.5056], ["Ta", "1b", "1/3", "2/3", 0.8771], ["Mn", "3d", 0.8329, 0.1671, 0.6952], ["Fe", "1c", "2/3", "1/3", 0.4392], ["Fe", "1c", "2/3", "1/3", 0.9439], ["Fe", "3d", 0.4986, 0.5014, 0.1888]], "relaxed_in": "r²SCAN", "starting_structure": "a calculated one, made by putting other elements into a structure from the Materials Project or the Crystallography Open Database and relaxing it with the learned potential PET-OMat"}, "ground_state": {"method": "r²SCAN", "program": "our DFT code", "energy_above_hull_meV_per_atom": 61, "magnetic_order": "ferrimagnetic"}, "run_times": {"this_property": ["Our DFT code, r²SCAN single point with Bader charges (12 atoms, 600 k-points, spin-polarised): 61 s on 16 vCPUs (AMD EPYC)."]}}